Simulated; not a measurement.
{"formula": "Ba3Er2O5Cl2", "space_group": "I4/mmm", "property": "elastic stiffness", "method": {"name": "r²SCAN, from the stresses under strains of about 1% with the atoms relaxed, at 0 K", "program": "our DFT code", "known_error": "In our tests of r²SCAN on semiconductors and insulators without moments, the bulk modulus was typically 6% from the measured one (167 crystals), and the shear modulus 4%, mostly too high (57)."}, "notes": ["The constants are the independent ones, in Voigt's notation, with x along a and y in the plane of a and b.", "The first three moduli are a polycrystal's, as Hill's means of Reuss's and Voigt's bounds, and they give the sound speeds and the Debye temperature. The hydrostatic bulk modulus is a single crystal's, in the limit of zero pressure. The minimum conductivity is Cahill's estimate of what vibrations alone would carry in the same solid fully disordered, at high temperature, and isn't the crystal's.", "An elastically stable crystal can still have unstable vibrations.", "With 4f held in the core, any softening from those electrons' order or their response to a strain is left out. In our tests on 19 such crystals of trivalent lanthanides, eight of them elements, the bulk modulus was typically 4% from the measured one.", "The remaining notes are on the crystal's structure and ground state.", "Er is calculated as trivalent, with its 4f electrons held in the core, so their moment and levels are left out. Its PAW file is pslibrary's, regenerated with an added f projector that was set by agreement with VASP.", "The gap in r²SCAN is usually too narrow, but the 4f levels that are left out, above all Pr's and Tb's, can really lie inside a wide gap, and make the real one narrower still."], "structure": {"cell": {"a": 4.386, "c": 24.819}, "sites": [["Ba", "2a", 0, 0, 0], ["Ba", "4e", 0, 0, 0.1612], ["Er", "4e", 0, 0, 0.4154], ["O", "2b", 0, 0, 0.5], ["O", "8g", 0, 0.5, 0.0956], ["Cl", "4e", 0, 0, 0.2954]], "relaxed_in": "r²SCAN", "starting_structure": "a calculated one from the Open Quantum Materials Database"}, "values": {"bulk_modulus_GPa": 73.8, "shear_modulus_GPa": 37.0, "young_modulus_GPa": 95.2, "poisson_ratio": 0.29, "elastically_stable": true, "elastic_constants_GPa": {"C11": 147, "C12": 74.6, "C13": 37.1, "C33": 99.4, "C44": 26.2, "C66": 63.0}, "density_g_per_cm3": 6.24, "hydrostatic_bulk_modulus_GPa": 70.8, "bulk_modulus_bounds_GPa": [70.8, 76.7], "shear_modulus_bounds_GPa": [34.7, 39.3], "universal_anisotropy_index": 0.75, "bulk_over_shear_modulus": 1.99, "young_moduli_along_x_y_z_GPa": [105, 105, 87.0], "linear_compressibilities_along_x_y_z_per_TPa": [3.24, 3.24, 7.64], "longitudinal_sound_speed_km_per_s": 4.44, "transverse_sound_speed_km_per_s": 2.44, "mean_sound_speed_km_per_s": 2.72, "debye_temperature_K": 298, "minimum_lattice_thermal_conductivity_W_per_m_K": 0.71}, "ground_state": {"method": "r²SCAN", "program": "our DFT code", "energy_above_hull_meV_per_atom": 0, "magnetic_order_without_4f_moments": "none"}, "run_times": {"this_property": ["Our DFT code, r²SCAN relaxation in a fixed cell for the elastic constants, 4 runs (12 atoms, 100 k-points): from 11 s to 18 s (both of those: 5 steps) on 16 vCPUs (AMD EPYC), summing to 60 s.", "Our DFT code, r²SCAN relaxation in a fixed cell for the elastic constants (12 atoms, 100 k-points, 4 steps): 27 s on 4 vCPUs (AMD EPYC).", "Together these used 18 vCPU-minutes."]}}